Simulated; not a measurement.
{"formula": "Ca6Mg2O", "space_group": "Fm-3m", "property": "plasma frequency and Fermi velocity", "method": {"name": "r²SCAN", "program": "The DFT code and BoltzTraP2 26.3.1", "known_error": "In our tests on 28 metals, its plasma frequencies missed the measured ones by 13% in the median and were mostly too high, most of all in the magnets Fe and FeSn, at 1.7 and 2.6 times the measured."}, "notes": ["BoltzTraP2 interpolated the bands from 195 irreducible k-points. The sums over the Fermi surface are at 300 K, without spin–orbit coupling. The plasma frequency is Drude's, unscreened. All electrons are taken to have one mean free path λ, which isn't calculated. Correlations that make electrons heavier are left out."], "values": {"plasma_frequency_eV": 3.02, "rms_fermi_velocity_1e5_m_per_s": 3.26, "resistivity_times_mean_free_path_1e-16_ohm_m2": 20.1}, "structure": {"cell": {"a": 10.242}, "sites": [["Ca", "24e", 0.2403, 0, 0], ["Mg", "8c", 0.25, 0.25, 0.25], ["O", "4a", 0, 0, 0]], "relaxed_in": "r²SCAN", "starting_structure": "a calculated one from the Alexandria database"}, "ground_state": {"method": "r²SCAN", "program": "dft", "energy_above_hull_meV_per_atom": 68, "magnetic_order": "none"}, "run_times": {"this_property": ["r²SCAN single point with band energies, 2 runs (9 atoms, 6×6×6 k-mesh): 9 s (bands at 20 k-points) and 12 s (bands at 35 k-points) on 4 vCPUs (AMD EPYC).", "r²SCAN single point with band energies, 5 runs (9 atoms, 6×6×6 k-mesh): from 7 s (bands at 84 k-points) to 18 s (bands at 320 k-points) on 16 vCPUs (AMD EPYC), summing to 52 s.", "BoltzTraP2, band interpolation and Boltzmann transport, 4 runs (9 atoms): from 3 s (6 bands, 20 irreducible k-points) to 4 s (7 bands, 195 irreducible k-points) on 4 vCPUs (Intel Xeon), summing to 14 s.", "Together these used 16 vCPU-minutes."]}}